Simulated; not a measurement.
{"formula": "MgMoO4·H2O", "space_group": "P-1", "property": "dielectric response", "method": {"name": "r²SCAN perturbation theory, at 0 K", "program": "dft", "known_error": "In our tests against measurements, in r²SCAN, electronic permittivities under 5, in transition metals' compounds, were typically 10% off (4 crystals), and static ones under 20 were 4% off (85, mostly measured at room temperature), but no tested crystal was molecular or hydrogen-bonded."}, "notes": ["Harmonic stretches of bonds to H lie several per cent above the real ones.", "Any group that turns in the real crystal, and would add to the static permittivity, is held here in one orientation.", "The indices and the reflectance, at normal incidence, hold well below the gap and above the vibrations, and the polarisability is by Clausius and Mossotti's relation. A single permittivity is a mean over directions, and the single index and the reflectance follow from the mean electronic permittivity. The principal indices are listed lowest first, and the birefringence is their spread.", "Tensors have x along a and y in the plane of a and b, and a Born tensor is that of the atom at its site's listed position, with a row for each direction of the field. An element's sites are numbered in the structure's order.", "The listed frequencies are harmonic, at Γ and transverse, with each degenerate set given once. Stability away from Γ wasn't calculated.", "The remaining notes are on the crystal's structure and ground state.", "In a wide-gap oxide of Ti, V, Nb, Ta, Mo or W, the gap in r²SCAN is typically 0 to 15% below the measured edge of absorption, by our tests."], "structure": {"cell": {"a": 5.656, "b": 5.832, "c": 6.889, "alpha": 100.8, "beta": 95.12, "gamma": 106.34}, "sites": [["Mg", "2i", 0.1405, 0.2092, 0.1937], ["Mo", "2i", 0.2449, 0.3787, 0.7489], ["O", "2i", 0.1202, 0.1386, 0.8758], ["O", "2i", 0.1428, 0.2687, 0.4944], ["O", "2i", 0.1425, 0.6342, 0.8303], ["O", "2i", 0.4085, 0.0295, 0.2173], ["O", "2i", 0.4243, 0.5292, 0.2066], ["H", "2i", 0.3691, 0.8525, 0.1895], ["H", "2i", 0.424, 0.9057, 0.8126]], "relaxed_in": "r²SCAN", "starting_structure": "a measured one from the Crystallography Open Database"}, "values": {"static_permittivity": 6.35, "electronic_permittivity": 2.84, "ionic_permittivity": 3.51, "refractive_index": 1.69, "principal_refractive_indices": [1.661, 1.69, 1.707], "birefringence": 0.045, "reflectance_below_the_gap": 0.065, "electronic_polarisability_Å3_per_formula_unit": 9.62, "static_permittivity_tensor": [[6.01, 0.09, 0.86], [0.09, 6.31, -0.38], [0.86, -0.38, 6.75]], "electronic_permittivity_tensor": [[2.8, -0.01, 0.05], [-0.01, 2.91, -0.02], [0.05, -0.02, 2.82]], "born_charges_e": [{"site": "Mg", "mean": 2.61, "tensor": [[2.6, 0.32, 0.03], [-0.02, 2.59, -0.18], [-0.26, -0.08, 2.66]]}, {"site": "Mo", "mean": 3.72, "tensor": [[3.63, -0.03, 0.26], [-0.09, 3.68, 0.04], [0.25, -0.03, 3.84]]}, {"site": "O1", "mean": -1.78, "tensor": [[-1.05, -0.49, 0.15], [-0.49, -2.7, 0.81], [0.26, 0.73, -1.6]]}, {"site": "O2", "mean": -1.42, "tensor": [[-0.7, -0.08, -0.28], [-0.03, -0.69, -0.17], [-0.22, -0.24, -2.88]]}, {"site": "O3", "mean": -1.61, "tensor": [[-1.81, 0.94, 0.27], [0.92, -2.07, -0.46], [0.25, -0.3, -0.95]]}, {"site": "O4", "mean": -1.06, "tensor": [[-0.98, 0.13, -0.02], [-0.11, -1.34, 0.02], [0, 0, -0.85]]}, {"site": "O5", "mean": -1.55, "tensor": [[-2.58, -0.57, -0.46], [-0.38, -1.04, -0.09], [-0.4, -0.06, -1.02]]}, {"site": "H1", "mean": 0.54, "tensor": [[0.51, -0.3, 0.03], [-0.07, 0.68, 0.06], [0.06, -0.02, 0.42]]}, {"site": "H2", "mean": 0.55, "tensor": [[0.39, 0.09, 0.02], [0.27, 0.89, -0.04], [0.08, 0, 0.36]]}], "infrared_active_frequencies_cm-1": [121, 158, 182, 190, 231, 240, 283, 300, 308, 318, 323, 363, 403, 410, 429, 496, 649, 812, 836, 912, 971, 1644, 3588, 3650], "permittivity_that_each_adds": [0.02, 0.13, 0.09, 0.09, 0.21, 0.37, 0.06, 0.15, 0.16, 0.35, 0.16, 0.26, 0.21, 0.01, 0.46, 0.03, 0.26, 0.14, 0.17, 0.09, 0.05, 0.02, 0.0, 0.01], "other_optical_frequencies_cm-1": [86, 99, 109, 125, 140, 154, 175, 233, 271, 294, 323, 332, 344, 350, 368, 384, 394, 447, 594, 668, 827, 847, 898, 973, 1642, 3586, 3651], "highest_polar_longitudinal_frequency_cm-1": 3670}, "ground_state": {"method": "r²SCAN", "program": "dft", "energy_above_hull_meV_per_atom": 0, "magnetic_order": "none"}, "notes_on_the_results": {"notes": ["Of the 3.51 that the ions add to the mean permittivity, 0.46 comes from the vibration at 429 cm⁻¹ (kinetic energy 45% O and 41% H), 0.37 from that at 240 cm⁻¹ (64% O, 21% Mg and 10% H) and 0.35 from that at 318 cm⁻¹ (50% Mg and 41% O). The lowest vibration that adds 0.1 or more is at 158 cm⁻¹ (87% O), and adds 0.13. The polar vibrations' mean frequency, weighted by what each adds and taken over inverse squares, is 307 cm⁻¹.", "The lowest optical vibration's kinetic energy is 61% O and 37% Mo, and the highest one's 93% H.", "The structure's symmetry forbids piezoelectricity."]}, "run_times": {"this_property": ["r²SCAN DFPT Γ-point phonons, permittivity and Born charges with their ground state (18 atoms, 48 k-points, further k-points of its own for the field's response): 34 s on 16 vCPUs (AMD EPYC)."]}}